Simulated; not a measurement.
{"formula": "AgCoS2", "space_group": "R3m", "property": "spin–orbit splittings at the band edges", "method": {"name": "r²SCAN with spin–orbit coupling", "program": "dft", "known_error": "In our tests on 11 semiconductors with no atom heavier than tellurium, r²SCAN's split-off energies were typically 5% under the measured ones (in Carrier and Wei, arXiv:cond-mat/0403409), while its gaps are usually too narrow, and its spin splittings have had only one test against measurement (Sakano et al., arXiv:1205.3005)."}, "notes": ["The bands, and so the gap, were made self-consistent with spin–orbit coupling, with no atom moved.", "Coordinates of k are in the reciprocal axes of the conventional cell.", "The remaining notes are on the crystal's structure and ground state.", "r²SCAN puts Cu's and Ag's filled d levels too high, so such a compound's gap is typically 0.6 to 1.1 eV too narrow, and can close."], "caution": "Some of these results are doubtful; see the notes after them.", "values": {"r²SCAN_gap_without_the_coupling_eV": 0.75, "r²SCAN_gap_with_the_coupling_eV": 0.72, "valence_top_at": "Γ", "conduction_bottom_at": "near k = (0.29, 0, 0.85)", "valence_spin_splitting_meV": 0, "valence_spin_splitting_coefficient_α_eV_Å": 0.06, "conduction_spin_splitting_meV": 4}, "structure": {"cell": {"a": 3.365, "c": 20.04}, "sites": [["Ag", "3a", 0, 0, 0], ["Co", "3a", 0, 0, 0.156], ["S", "3a", 0, 0, 0.4295], ["S", "3a", 0, 0, 0.8791]], "relaxed_in": "r²SCAN", "starting_structure": "a calculated one from the Alexandria database"}, "ground_state": {"method": "r²SCAN", "program": "dft", "energy_above_hull_meV_per_atom": 45, "magnetic_order": "none"}, "notes_on_the_results": {"notes": ["r²SCAN's gap with the coupling, 0.72 eV, is well under HSE06's with spin–orbit coupling, 1.39, which can make the spin splittings many times too large.", "Without the coupling, neither edge is a threefold level that lies clear of the other bands, so no split-off energy is given.", "Spins at the valence edge: the band's two branches lie within 1 meV of each other. Near Γ they part by 2αk, with a linear coefficient α of 0.06 eV Å along [0 0 1] and next to nothing across it. The two branches carry next to no spin.", "Spins at the conduction edge: the band's two branches lie 3.7 meV apart. The edge is a valley away from the k-points at which time reversal makes them meet, so it has no linear coefficient.", "The remaining notes are on the crystal's structure and ground state.", "The crystal lies 45 meV per atom above another structure of this formula, one from OQMD in space group R-3m."]}, "run_times": {"this_property": ["r²SCAN+SOC single point with band energies (4 atoms, 256 k-points, with a search for the band edges over many further k-points): 17 s on 4 vCPUs (AMD EPYC)."]}}